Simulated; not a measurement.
{"formula": "La2Pd4ZnSn3", "space_group": "P-4m2", "property": "Bader charges", "method": {"name": "r²SCAN, with Bader's analysis of the density", "program": "our DFT code", "known_error": "In our tests on over 100 crystals, our DFT code's and VASP's mean charges of an element differed by 0.01 e in the median, and by about 0.3 e at most, in perchlorates, where our DFT code's match a calculation with all the electrons."}, "notes": ["Sites are numbered by element in the order of the structure's list, and are given only where an element's atoms differ by 0.05 e or more.", "A Bader charge is not an oxidation state: in a salt it's usually smaller, and in an alloy it also counts how the atoms share the space.", "Our own script averages the atoms' charges, and gives any maximum of the density on a bond between two like atoms of a non-metal or metalloid to those atoms.", "Electrons between the atoms, as in an electride, count as an atom's unless the density has a maximum there.", "The values leave out spin–orbit coupling."], "values": {"mean_charges_e": {"La": 1.61, "Pd": -0.92, "Zn": 0.18, "Sn": 0.1}, "charges_of_unlike_sites_e": {"Pd1": -0.81, "Pd2": -0.82, "Pd3": -1.03}, "mean_basin_volumes_Å3": {"La": 23.4, "Pd": 22.6, "Zn": 16.2, "Sn": 22.3}}, "structure": {"cell": {"a": 4.612, "c": 10.358}, "sites": [["La", "2g", 0, 0.5, 0.2475], ["Pd", "1a", 0, 0, 0], ["Pd", "1b", 0.5, 0.5, 0], ["Pd", "2g", 0, 0.5, 0.6184], ["Zn", "1c", 0.5, 0.5, 0.5], ["Sn", "1d", 0, 0, 0.5], ["Sn", "2g", 0, 0.5, 0.8701]], "relaxed_in": "r²SCAN", "starting_structure": "a calculated one from the Alexandria database"}, "ground_state": {"method": "r²SCAN", "program": "our DFT code", "energy_above_hull_meV_per_atom": 21, "magnetic_order": "none"}, "run_times": {"this_property": ["Our DFT code, r²SCAN single point with Bader charges (10 atoms, 384 k-points): 49 s on 4 vCPUs (AMD EPYC)."]}}